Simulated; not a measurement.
{"formula": "RuBi4", "space_group": "P4/nbm", "property": "relaxed structure and formation energy", "method": {"name": "r²SCAN+rVV10", "program": "dft", "known_error": "On compounds with a large volume per atom in our tests, it missed measured formation enthalpies by 0.06 eV per atom and volumes by 1.7% on average. Its competing phases and elements may have used any of our builds. Put on one zero, their energies agreed within 0.13 meV per atom in nine of ten, but about one magnetic run in fifty ended in another state."}, "notes": ["A learned potential took the relaxation's first steps, and DFT finished it. No distortion of lower symmetry was looked for, except any that an order of spins or orbitals brings, so the crystal may be unstable against one.", "The values with spin–orbit coupling rest on a further run, with no atom moved. All the others leave it out. In our tests on four compounds of Pb, formation energies lay 0.12 eV per atom below measured enthalpies on average without the coupling, and 0.03 below with it.", "The hull is built from a list of measured and predicted phases of these elements, in the same method. Most of those were relaxed by a learned potential and then loosely by DFT, which in a few left the potential's cell as it was.", "In our tests the cohesive energies of 22 transition metals missed by 0.4 eV per atom on average, and a compound carries its elements' errors in proportion.", "Without spin–orbit coupling, which lowers free atoms of Tl, Pb, Bi and Po, the cohesive energy is too high.", "The states at the Fermi level are averaged over about 0.1 eV.", "The formation energy is relative to hcp Ru and rhombohedral Bi.", "Our list of phases has no other structure of this formula, so none was compared."], "structure": {"origin_choice": 2, "cell": {"a": 6.65, "c": 5.998}, "sites": [["Ru", "2a", 0.25, 0.25, 0], ["Bi", "8m", 0.0776, 0.9224, 0.2452]], "relaxed_in": "r²SCAN+rVV10", "before_relaxation": {"source": "a calculated one, made by putting other elements into a structure from the Materials Project or the Crystallography Open Database and relaxing it with the learned potential PET-OMat", "space_group": "P4/nbm", "origin_choice": 2, "cell": {"a": 6.729, "c": 6.048}, "sites": [["Ru", "2a", 0.25, 0.25, 0], ["Bi", "8m", 0.0788, 0.9212, 0.2436]]}}, "values": {"formation_energy_eV_per_atom": 0.077, "energy_above_hull_meV_per_atom": 77, "cohesive_energy_eV_per_atom": 3.3, "band_gap_eV": 0.0, "states_at_fermi_level_per_eV_per_atom": 0.52, "unenhanced_sommerfeld_coefficient_mJ_per_K2_per_mol_of_atoms": 1.22, "density_g_per_cm3": 11.73, "volume_Å3_per_atom": 26.53, "magnetic_order": "none", "formation_energy_with_spin_orbit_eV_per_atom": 0.126, "band_gap_with_spin_orbit_eV": 0.0, "states_at_fermi_level_with_spin_orbit_per_eV_per_atom": 0.6, "dimensions_of_bonding": 3, "is_polar": false, "nearest_neighbours_Å": {"Ru–Bi": 2.87}, "neighbours": {"Ru": "8 Bi at 2.87 Å [square antiprism]", "Bi": "2 Ru at 2.87 Å (110° apart) and 7 Bi at 3.24 to 3.48 Å"}, "lowest_mixture_of_other_formulas": [{"formula": "Bi", "share_of_atoms": 0.8}, {"formula": "Ru", "share_of_atoms": 0.2}], "energy_above_that_mixture_meV_per_atom": 77}, "notes_on_the_results": {"notes": ["No lower state came from starting with parallel or opposed spins."]}, "run_times": {"relaxation_and_ground_state": ["r²SCAN+rVV10 single point, 10 runs: from 10 s (10 atoms, 128 k-points, light settings) to 66 s (20 atoms, 4×4×4 k-mesh, spin-polarised, light settings) on 4 vCPUs, summing to 3.6 min.", "r²SCAN+rVV10 relaxation (10 atoms, 144 k-points, 6 steps): 15 s on 4 vCPUs (AMD EPYC 9R45).", "r²SCAN+rVV10 single point with band energies (10 atoms, 180 k-points, bands at 90 k-points): 9 s on 16 vCPUs (Intel Xeon).", "r²SCAN+rVV10 single point with density of states (10 atoms, 5×5×5 k-mesh, 10×10×10 k-mesh for the density of states): 15 s on 4 vCPUs (AMD EPYC 9R45).", "r²SCAN+rVV10+SOC single point with density of states (10 atoms, 5×5×5 k-mesh, 10×10×10 k-mesh for the density of states): 3 s on one H100 GPU.", "Together these used 19 vCPU-minutes and 3 s of an H100."]}}